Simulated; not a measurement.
{"formula": "Na3SbS4", "space_group": "P-42_1c", "property": "orbital make-up of the electronic states", "method": {"name": "r²SCAN, with Löwdin's projections of the states", "program": "our DFT code", "known_error": "In our tests on 61 crystals, our DFT code and VASP agreed within 0.05 eV on a centre and 1 point on a share nine times in ten, but another choice of orbitals often changes a share by 10 to 60% of itself, and typically moves a centre by 0.1 eV, or by 0.3 for an early metal's d and 0.7 for a metal's p."}, "notes": ["Our DFT code projects the states on free atoms' orbitals, made orthogonal by Löwdin's method, and our own script averages over energy, so counts and shares are approximate.", "A shell's centre is the mean energy of the middle 80% of its filled states, over all its element's atoms, and its marks are the means around their 10% and 90% points. Its count includes its share of the bonds, so a formally empty shell has one too.", "Energies are from the valence-band top, and states are counted down to −17 eV. A shell may have gaps between its marks, so its centre is a mean and needn't be a level. Weight in a distant band can pull a mark far out, and the centre too.", "The shares of the highest filled and the lowest empty state are means over any states that are degenerate with them. Those within 0.3 eV can differ, since a flatter band nearby can outweigh that state.", "The rest of the states lies in shells that aren't named, such as most elements' outer s, or in no orbital, as between the atoms. Most metals' empty p shells aren't projected on, so their neighbours' counts and shares take in part of that weight.", "These states are calculated without spin–orbit coupling, which would split Sb 5p.", "The remaining notes are on the crystal's structure and ground state.", "The gap in r²SCAN is typically 20 to 30% too narrow, by our tests."], "values": {"filled_shells": {"Sb 5s": {"electrons_per_atom": 1.3, "centre_eV": -10.41, "lower_mark_eV": -13.7, "upper_mark_eV": -7.3}, "Sb 5p": {"electrons_per_atom": 2.5, "centre_eV": null, "lower_mark_eV": null, "upper_mark_eV": -2.9}, "S 3p": {"electrons_per_atom": 4.9, "centre_eV": -1.62, "lower_mark_eV": -4.2, "upper_mark_eV": -0.4}}, "shares_within_0.3_eV_of_the_valence_band_top_percent": {"S 3p": 98, "the rest": 1}, "shares_within_0.3_eV_of_the_conduction_band_bottom_percent": {"S 3p": 59, "Sb 5s": 29, "Sb 5p": 1, "the rest": 10}, "shares_of_the_highest_filled_state_percent": {"S 3p": 99, "the rest": 1}, "shares_of_the_lowest_empty_state_percent": {"S 3p": 55, "Sb 5s": 34, "the rest": 11}}, "structure": {"cell": {"a": 7.133, "c": 7.34}, "sites": [["Na", "2a", 0, 0, 0], ["Na", "4d", 0, 0.5, 0.0783], ["Sb", "2b", 0, 0, 0.5], ["S", "8e", 0.1702, 0.2104, 0.3191]], "relaxed_in": "r²SCAN", "starting_structure": "a measured one from the Crystallography Open Database"}, "ground_state": {"method": "r²SCAN", "program": "our DFT code", "energy_above_hull_meV_per_atom": 0, "magnetic_order": "none"}, "notes_on_the_results": {"notes": ["Part of Sb 5p lies far down, among the s bands, which pull its lower mark down to −11.9 eV, and can pull its centre too, which comes out at −5.84 eV, so neither is given as a value."]}, "run_times": {"this_property": ["Our DFT code, r²SCAN single point with density of states (16 atoms, 4×4×4 k-mesh, 8×8×8 k-mesh for the density of states): 28 s on 16 vCPUs (AMD EPYC)."]}}